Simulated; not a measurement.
{"formula": "Hf3Ru2Au", "space_group": "P4/mmm", "property": "Bader charges", "method": {"name": "r²SCAN, with Bader's analysis of the density", "program": "our DFT code", "known_error": "In our tests on over 100 crystals, our DFT code's and VASP's mean charges of an element differed by 0.01 e in the median, and by about 0.3 e at most, in perchlorates, where our DFT code's match a calculation with all the electrons."}, "notes": ["A Bader charge is not an oxidation state: in a salt it's usually smaller, and in an alloy it also counts how the atoms share the space.", "Our own script averages the atoms' charges, and gives any maximum of the density on a bond between two like atoms of a non-metal or metalloid to those atoms.", "Electrons between the atoms, as in an electride, count as an atom's unless the density has a maximum there.", "The values leave out spin–orbit coupling."], "values": {"mean_charges_e": {"Hf": 1.58, "Ru": -1.65, "Au": -1.46}, "mean_basin_volumes_Å3": {"Hf": 13.4, "Ru": 21.3, "Au": 23.8}}, "structure": {"cell": {"a": 3.213, "c": 10.317}, "sites": [["Hf", "1a", 0, 0, 0], ["Hf", "2g", 0, 0, 0.3164], ["Ru", "2h", 0.5, 0.5, 0.1595], ["Au", "1d", 0.5, 0.5, 0.5]], "relaxed_in": "r²SCAN", "starting_structure": "a calculated one from the Alexandria database"}, "ground_state": {"method": "r²SCAN", "program": "our DFT code", "energy_above_hull_meV_per_atom": 65, "magnetic_order": "none"}, "run_times": {"this_property": ["Our DFT code, r²SCAN single point with Bader charges (6 atoms, 864 k-points): 22 s on 4 vCPUs (AMD EPYC)."]}}